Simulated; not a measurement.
{"formula": "SrGa2O4", "space_group": "P2_1/c", "property": "point defect", "of": {"defect": "Mn on Ga's site", "site": ["Ga", "4e", 0.2201, 0.5645, 0.3697]}, "method": {"name": "r²SCAN supercell at one k-point, searched from several starting structures in PBEsol, relaxed in VASP, given its energies by single points in our DFT code, corrected for its size, and set against HSE06's band edges", "program": "VASP 6.6.1 for the supercells' structures, with our DFT code for their energies, our DFT code for the band edges and the permittivity, and pydefect 0.10.1 for the correction", "known_error": "Twenty-nine levels of Ti to Cu, nearly all in tetrahedral semiconductors, were 0.2 eV from measured ones on average, but both in gaps of over 3.5 eV were 0.8 too high; formation energies were 0.5 eV off for Schottky and Frenkel pairs, nearly all in halides, and a like calculation of neutral oxygen vacancies was 0.8 eV off. All those tests but the oxygen vacancies' had VASP's energies for the supercells, and not our DFT code's. The cells weren't relaxed again in our DFT code, which would usually change the energies only slightly. A capture's relaxation and emission peak are more sensitive to that."}, "notes": ["The remaining notes are on the crystal's structure and ground state.", "The gap in r²SCAN is typically 20 to 30% too narrow, by our tests."], "caution": "Some of these results are doubtful; see the notes after them.", "values": {"host_band_gap_eV": 4.93, "stable_charges": [2, 1, 0, -1], "further_charges_may_be_stable": true, "transition_levels": [{"charges": "+2/+1", "above_valence_band_eV": 1.73, "below_conduction_band_eV": 3.21}, {"charges": "+1/0", "above_valence_band_eV": 2.61, "below_conduction_band_eV": 2.32}, {"charges": "0/-1", "above_valence_band_eV": 3.74, "below_conduction_band_eV": 1.19}], "formation_energy_with_fermi_level_at_valence_band_top_eV": {"+2": -3.35, "+1": -1.62, "0": 0.99, "-1": 4.73}, "formation_energy_with_fermi_level_in_mid_gap_eV": 0.85, "growth_for_these_energies": {"favours_the_defect": "most", "chemical_potentials_from_elements_at_0_K_eV": {"Mn": -1.47, "Ga": -1.5}, "in_equilibrium_with": ["solid Mn₃O₄", "solid Sr₂Mn₂O₅ from the Materials Project", "solid SrMnO₃ from the Materials Project"]}, "unpaired_electrons": {"+2": 2, "+1": 3, "0": 4, "-1": 5}, "capture_of_a_carrier": {"charge_before": 0, "captures": "hole", "zero_phonon_line_eV": 2.61, "relaxation_energy_eV": 1.24, "mean_phonon_energy_meV": 68, "huang_rhys_factor": 18.4, "classical_barrier_to_nonradiative_capture_eV": 0.37, "emission_peak_if_radiative_eV": 1.37, "emission_width_at_300_K_eV": 0.73}}, "structure": {"cell": {"a": 8.387, "b": 8.99, "c": 10.687, "beta": 93.98}, "sites": [["Sr", "4e", 0.0041, 0.2119, 0.3692], ["Sr", "4e", 0.4639, 0.7374, 0.151], ["Ga", "4e", 0.1777, 0.0559, 0.1402], ["Ga", "4e", 0.2201, 0.5645, 0.3697], ["Ga", "4e", 0.2945, 0.1078, 0.6206], ["Ga", "4e", 0.3043, 0.5948, 0.8901], ["O", "4e", 0.0212, 0.0114, 0.8203], ["O", "4e", 0.1524, 0.2439, 0.076], ["O", "4e", 0.2173, 0.5647, 0.0419], ["O", "4e", 0.2261, 0.7495, 0.2926], ["O", "4e", 0.2594, 0.5859, 0.5395], ["O", "4e", 0.2829, 0.0792, 0.2983], ["O", "4e", 0.3516, 0.0585, 0.7859], ["O", "4e", 0.4903, 0.161, 0.5669]], "relaxed_in": "r²SCAN", "starting_structure": "a calculated one from the Materials Project"}, "ground_state": {"method": "r²SCAN", "program": "our DFT code", "energy_above_hull_meV_per_atom": 0, "magnetic_order": "none"}, "notes_on_the_results": {"notes": ["Charges from +4 to −2 were calculated, in a supercell of 112 atoms whose images lie 12.3 Å apart. There, at one mean-value k-point, away from Γ, VASP relaxed 43 defect structures with PBEsol, and then, with r²SCAN, the best at each charge that the defect held. A relaxation stops, often at its first step in the second functional, once it is predicted to gain under 4 meV more in the first or 8 meV in the second, and that gain is counted. One that runs out of steps may have up to 50 meV left. The size correction (after Kumagai and Oba) uses a static permittivity of 8.4 to 11.0 by axis. Of three sites it is on the one that is lowest at a charge of +4, by 0.42 and 0.45 eV in PBEsol. Its other charges were started only there, and on another site its levels may differ. Of the four sites that Ga has, only three were calculated.", "Aligned by the mean electrostatic potential, HSE06's valence-band top lies 0.77 eV below r²SCAN's, and its conduction-band bottom 0.33 eV above r²SCAN's, whose gap is 3.83 eV with the supercell's settings. Unless it is said below, a deep level stays put while those edges move, so its depth changes by that edge's shift.", "The formation energies and levels are from single points in our DFT code with r²SCAN, at the same k-point, on the structures that VASP relaxed: the perfect cell's and the defect's at charges of +4, +3, +2, +1, 0 and −1. The elements' energies are our DFT code's too, as the chemical potentials are. The structures, the spins, the orbitals that decide which states count and the relaxation that follows a capture are VASP's. So are r²SCAN's own gap and band edges above, and the energy by which the perfect crystal traps a carrier, which therefore compares only roughly with the energies here. Any other structure's energy is VASP's, plus the two codes' difference at the nearest of those charges.", "At a charge of +3, with three unpaired electrons and 60% of the atoms' spin on one Mn, it has 4 O at 1.70 Å, where Ga had 4 O at 1.83 to 1.86 Å. At a charge of +2, with two unpaired electrons and 89% of the atoms' spin on one Mn, it has 4 O at 1.70 Å, where Ga had 4 O at 1.83 to 1.86 Å. At a charge of +1, with three unpaired electrons and 92% of the atoms' spin on one Mn, it has 4 O at 1.77 to 1.80 Å, where Ga had 4 O at 1.83 to 1.86 Å. At a charge of 0, with four unpaired electrons and 94% of the atoms' spin on one Mn, it has 4 O at 1.83 to 1.95 Å, where Ga had 4 O at 1.83 to 1.86 Å. At a charge of −1, with five unpaired electrons and 94% of the atoms' spin on one Mn, it has 4 O at 1.97 to 2.05 Å, where Ga had 4 O at 1.83 to 1.86 Å.", "At a charge of 0 the defect can capture a hole from the valence-band top, which frees 2.61 eV. The atoms then move, by 3.2 amu^½ Å in mass-weighted distance, and give 1.24 eV to phonons, so the emission peaks at 1.37 eV. Of that relaxation, 0.35 eV is the correction for the cell's size, mostly for the ions' polarisation beyond it. The motion and its forces are only those within the cell. By the forces that set off that motion, the phonons' mean energy is 68 meV, and so the Huang–Rhys factor is 18. That makes the band 0.68 eV wide at half its height in the cold, and 0.73 eV at 300 K. The two states' parabolas cross 0.37 eV up, which is the classical barrier to capture without light. Any error in HSE06's gap passes into these energies. Stiff modes rule the phonons' mean energy, so the Huang–Rhys factor is a lower bound. This isn't the light of a transition within Mn's own d or f shells, which wasn't calculated. The hole is taken from its band's edge, though by this method it first traps itself in this crystal, by 1.20 eV, which would lower the zero-phonon line by as much. In our tests in GaN, this method's emission peaks were 0.15 to 0.9 eV too low.", "At a charge of +4 at least one starting structure didn't settle, or rearranged the whole cell, and is left out. Where Mn has a partly filled d or f shell, its levels are less sure, since r²SCAN misplaces such a shell.", "At a charge of +3, but for the move of the valence-band top to HSE06's, holes are bound hardly more deeply than in the perfect crystal, if at all, and may lie on the host. So that charge isn't counted. Whether a charge more positive than +2 is stable isn't known, since that turns on an energy that this method can't give.", "These numbers aren't settled, and are only for information. With the Fermi level at the valence-band top, the formation energy came out at −3.71 eV at a charge of +4 and −3.80 eV at +3. Counted from the valence-band top, the runs put the level (+3/+2) at 0.46 eV.", "O₂ is taken as no richer than at 1000 K and 1 bar, and all else is at 0 K. With the Fermi level less than 1.67 eV above the valence-band top, or less than 0.21 eV below the conduction-band bottom, its energy is below zero, so it would form until it had pushed the Fermi level back.", "Only the nearest neighbours are listed, so longer bonds may be left out. HSE06 often makes so wide a gap too narrow, by a few tenths of an eV or, in the widest, by over 2 eV, so levels may lie further from one edge or both than is given, and one just inside the true gap may be missed. The edges' error also passes into the formation energies of charged states, and of those with a shallow or localised carrier."]}, "run_times": {"this_property": ["Our DFT code, r²SCAN single point (56 atoms, 12 k-points): 14 s on 16 vCPUs (AMD EPYC).", "Our DFT code, r²SCAN single point, 7 runs (112 atoms, 1 k-point): from 1.9 min to 2.5 min (spin-polarised, charged cell) on 4 vCPUs (Intel Xeon), summing to 15 min.", "Our DFT code, HSE06 single point (56 atoms, 8 k-points): 3.0 min on 32 vCPUs (AMD EPYC).", "Our DFT code, r²SCAN single point with band energies (56 atoms, 30 k-points, bands at 4 k-points): 21 s on 16 vCPUs (AMD EPYC).", "Our DFT code, r²SCAN DFPT Γ-point phonons, permittivity and Born charges with their ground state (56 atoms, 12 k-points, further k-points of its own for the field's response): 7.0 min on 16 vCPUs (AMD EPYC).", "pydefect, finite-size charge corrections, 44 runs: 2 to 4 s each on 4 vCPUs, summing to 1.7 min.", "Its runs, timed or not, include those on the perfect crystal, and any on an element, but not those behind its hull of competing phases."]}}